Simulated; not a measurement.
{"formula": "Ni2Rh", "space_group": "Immm", "property": "magnetic ground state among collinear orders", "method": {"name": "r²SCAN", "program": "dft", "known_error": "On metals of V to Ni other than oxides and halides in our tests, it told rightly whether a magnet has a net moment or is an antiferromagnet in 82 of 96, made strong magnets' net moments 14% too large on average, and gave moments to 13 of 22 that have no magnetic order. Its competing phases and elements may have used any of our builds. Put on one zero, their energies agreed within 0.13 meV per atom in nine of ten, but about one magnetic run in fifty ended in another state."}, "notes": ["The moments are spins alone, and a site's is that within a sphere whose radius is about 0.4 of its atom's shortest bond.", "Moments that are too large can reverse the polarisation's sign, as they do in iron.", "In our tests r²SCAN made most magnetic metals' net moments too large, a few by over half. A weak moment can be several times too large, and even a large one may not be real."], "caution": "Some of these results are doubtful; see the notes after them.", "structure": {"cell": {"a": 2.591, "b": 3.582, "c": 7.647}, "sites": [["Ni", "4i", 0, 0, 0.3317], ["Rh", "2a", 0, 0, 0]], "relaxed_in": "r²SCAN", "starting_structure": "a calculated one, made by putting other elements into a structure from the Materials Project or the Crystallography Open Database and relaxing it with the learned potential PET-OMat"}, "values": {"magnetic_order": "ferromagnetic", "kind_of_order_is_decided_in_this_method": true, "net_moment_μB_per_formula_unit": 2.6, "magnetisation_T": 0.85, "site_moments_μB": {"Ni": 0.92, "Rh": 0.93}, "spin_polarisation_at_fermi_level_percent": -55, "list_of_orders": [{"order": "parallel spins", "energy_meV_per_magnetic_atom": 0}, {"order": "spins opposed in half of the Ni–Rh pairs at 2.54 Å, half of the Ni–Ni pairs at 2.54 Å and none at 2.58 Å", "energy_meV_per_magnetic_atom": 46}, {"order": "spins opposed in all of the Ni–Rh pairs at 2.54 Å, all of the Ni–Ni pairs at 2.54 Å and none at 2.58 Å (0.7 μB on Ni and 0.6 μB on Rh)", "energy_meV_per_magnetic_atom": 84}]}, "ground_state": {"method": "r²SCAN", "program": "dft", "energy_above_hull_meV_per_atom": 6}, "notes_on_the_results": {"notes": ["By their coarse meshes of k-points, the list's energies can be several meV off.", "The polarisation is averaged over about 0.1 eV, and is negative since it favours the minority spin.", "This is the lowest state found from 13 collinear starts. The list's distances and energies, per Ni or Rh atom, are from rougher runs with fewer k-points, on the structure relaxed from parallel spins. With the two compared states relaxed and with the full k-points, the best other state of short period (spins opposed in all of the Ni–Rh pairs at 2.54 Å, all of Ni–Ni at 2.54 Å and none at 2.58 Å) lies 84 meV per Ni or Rh atom higher. An order that turns over less often, as with two layers up and two down, or unevenly, as with one spin in four, lies closer to parallel spins, at +46 meV per Ni or Rh atom in the rougher runs, but isn't counted as the best other state. The list leaves out further states, from +94 up.", "The ground state leaves out spin–orbit coupling, which is strong on Rh, and can change or remove the moments, and with them the order and any gap."]}}